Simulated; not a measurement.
{"formula": "Sc2CF2", "space_group": "P-3m1", "property": "point defect", "of": {"defect": "Fe on Sc's site"}, "method": {"name": "HSE06 supercell at one k-point, with the atoms held where r²SCAN+rVV10 left them after a search in PBEsol, and corrected for its size", "program": "VASP 6.6.1, with our DFT code for the band gap and the permittivities, and pydefect 0.10.1 for the correction", "known_error": "Twelve levels of V to Ni in five semiconductors, none an oxide or halide, lay 0.2 eV too near the valence band on average and up to 0.75."}, "notes": ["Charges from +3 to −3 were calculated, in a supercell of 90 atoms whose images lie 9.9 Å apart. There, at one mean-value k-point, away from Γ, VASP relaxed 34 defect structures with PBEsol, and then, with r²SCAN+rVV10, the best at each charge that the defect held. A relaxation stops, often at its first step in the second functional, once it is predicted to gain under 4 meV more in the first or 8 meV in the second, and that gain is counted. One that runs out of steps may have up to 50 meV left. The size correction (after Kumagai and Oba) uses a static permittivity of 10 to 31 by axis.", "Only the nearest neighbours are listed, so longer bonds may be left out.", "The remaining notes are on the crystal's structure and ground state.", "The gap in r²SCAN+rVV10 is typically 20 to 30% too narrow, by our tests."], "caution": "Some of these results are doubtful; see the notes after them.", "structure": {"cell": {"a": 3.302, "c": 6.435}, "sites": [["Sc", "2d", "1/3", "2/3", 0.1954], ["C", "1a", 0, 0, 0], ["F", "2d", "1/3", "2/3", 0.6367]], "relaxed_in": "r²SCAN+rVV10", "starting_structure": "a calculated one from the Open Quantum Materials Database"}, "values": {"host_band_gap_eV": 1.85, "stable_charges": null, "transition_levels": [{"charges": "+2/+1", "above_valence_band_eV": null, "below_conduction_band_eV": null}, {"charges": "+1/0", "above_valence_band_eV": null, "below_conduction_band_eV": null}, {"charges": "0/-1", "above_valence_band_eV": 1.15, "below_conduction_band_eV": 0.7}]}, "ground_state": {"method": "r²SCAN+rVV10", "program": "our DFT code", "energy_above_hull_meV_per_atom": 0, "magnetic_order": "none"}, "notes_on_the_results": {"notes": ["VASP then ran HSE06 on eight of the defect's structures and on the perfect cell, with the atoms held. Those are the states that were stable in r²SCAN or might become so, with any other spin that lay lowest in PBEsol but that neither of the two could hold, and the hybrid hasn't tested any other charge. The valence-band top is the perfect cell's highest level, moved by r²SCAN's step from its k-point to the true top, and the gap of 1.9 eV is HSE06's by our DFT code.", "As the Fermi level rises through the gap, the defect's charge seems to go from +2 to +1, then 0, then −1. (+2/+1) isn't settled, and came out 0.09 eV above the valence-band top and 1.76 eV below the conduction-band bottom. (+1/0) isn't settled, and came out 0.31 eV above the valence-band top and 1.55 eV below the conduction-band bottom. (0/−1) lies 1.15 eV above the valence-band top and 0.70 eV below the conduction-band bottom.", "Counting from the valence-band top, the study from r²SCAN+rVV10's energies, in the same gap, has (+2/+1) at 0.33 eV; (+1/0) at 0.52 eV; (0/−1) at 1.12 eV. Not all of that study's levels are settled. That study's figures are by VASP.", "At a charge of −1, with four unpaired electrons and 89% of the atoms' spin on one Fe, it has 3 C at 2.04 Å, where Sc had 3 F at 2.19 Å and 3 C at 2.28 Å (of which 3 F are now 2.80 Å away), and lies 0.5 Å off the site. At a charge of 0, with five unpaired electrons and 82% of the atoms' spin on one Fe, it has 3 C at 2.03 Å, where Sc had 3 F at 2.19 Å and 3 C at 2.28 Å (of which 3 F are now 2.66 Å away), and lies 0.5 Å off the site. At a charge of +1, with four unpaired electrons and 86% of the atoms' spin on one Fe, it has 3 C at 1.94 Å, where Sc had 3 F at 2.19 Å and 3 C at 2.28 Å (of which 3 F are now 2.54 to 2.72 Å away), and lies 0.6 Å off the site. At a charge of +2, with three unpaired electrons and 85% of the atoms' spin on one Fe, it has 3 C at 1.86 Å, where Sc had 3 F at 2.19 Å and 3 C at 2.28 Å (of which 3 F are now 2.58 to 2.61 Å away), and lies 0.6 Å off the site.", "In HSE06 some of the charge is in a band at a charge of −3, so that state is left out.", "Where Fe has a partly filled d or f shell, its levels are less sure, since its structures and spins come from semilocal functionals, and a hybrid too can misplace such a shell. At a charge of +3 a state with two unpaired electrons lay lowest in PBEsol, but had some of its charge in a band. So the one that was kept, with no unpaired electrons, may be an excited state, and that charge more stable than it seems. At a charge of +2 a state with one unpaired electron lay lowest in PBEsol, but had some of its charge in a band. So the one that was kept, with three unpaired electrons, may be an excited state, and that charge more stable than it seems. That near the valence-band top, and at so high a charge, (+2/+1) may not lie in the gap at all, given the error of the correction for the cell's size.", "These further numbers aren't settled. States at a charge of +3 and +2 aren't counted, since a carrier is held only weakly or loosely, and a distortion that wasn't calculated might trap it. If they are counted, then by HSE06's own states, at +3, +2, +1, 0, −1, −2 and −3, (+3/0) lies 0.34 eV above the valence-band top, and the uncounted state at a charge of +2 misses being stable by 0.28 eV. The energy of so spread a hole depends on the cell. At its one k-point, the perfect crystal's highest filled level lies 0.09 eV below the valence-band top, and the hole gains up to 0.12 eV by exchange with itself. With the Fermi level at (+2/+1), the uncounted state at a charge of +3 lies 0.52 eV below the two that cross there. With the Fermi level at (+1/0), the uncounted state at a charge of +3 lies 0.10 eV below the two that cross there. That leaves the list of stable charges and the levels (+2/+1) and (+1/0) unsettled.", "In r²SCAN another spin lay about as low at a charge of +1. The hybrid may not have been run with that spin, so such a charge may be more stable than it seems here."]}, "run_times": {"this_property": ["Our DFT code, r²SCAN single point, 2 runs (5 atoms): 3 s (726 k-points) and 4 s (196 k-points) on 4 vCPUs (AMD EPYC).", "Our DFT code, r²SCAN single point with band energies, 2 runs (5 atoms, 196 k-points): 3 s (bands at 132 k-points) and 4 s (bands at 22 k-points) on 4 vCPUs (AMD EPYC).", "Our DFT code, HSE06 single point with band energies (5 atoms, 288 k-points, bands at 1 k-point): 20 s on 16 vCPUs (Intel Xeon).", "Our DFT code, r²SCAN single point with band energies (5 atoms, 375 k-points, bands at 4 k-points): 6 s on 4 vCPUs (Intel Xeon).", "Our DFT code, r²SCAN DFPT Γ-point phonons, permittivity and Born charges with their ground state (5 atoms, 288 k-points, further k-points of its own for the field's response): 47 s on 4 vCPUs (Intel Xeon).", "pydefect, finite-size charge corrections, 47 runs: 2 to 4 s each on 4 vCPUs, summing to 1.8 min.", "Its runs, timed or not, include those on the perfect crystal, and the semilocal search for the defect's structures."]}}